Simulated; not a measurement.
{"formula": "C12H25NO5", "space_group": "P1", "property": "band gap", "method": {"name": "HSE06, without phonons or spin–orbit coupling, but for the values that name the coupling", "program": "dft", "known_error": "In our tests on crystals of molecules or rare-gas atoms, HSE06's gap was 2 to 4.6 eV narrower than our G₀W₀'s and 3.8 narrower than one measured band gap, though 0.3 above one edge of absorption."}, "notes": ["HSE06's band edges were sought on its k-mesh, at points where the ground state's bands lie at or near their edges, and where its own levels pointed to a narrower gap. So a place that symmetry doesn't fix is usually taken from those bands, and is only rough.", "Coordinates of k are in the reciprocal axes of the conventional cell."], "structure": {"cell": {"a": 6.086, "b": 7.546, "c": 7.886, "alpha": 102.24, "beta": 90.25, "gamma": 106.8}, "sites": [["C", "1a", 0, 0, 0], ["C", "1a", -0.0004, 0.9337, 0.6673], ["C", "1a", 0.03, 0.8647, 0.8338], ["C", "1a", 0.0477, 0.2894, 0.7311], ["C", "1a", 0.1394, 0.1294, 0.6395], ["C", "1a", 0.2611, 0.8233, 0.8484], ["C", "1a", 0.3986, 0.183, 0.6773], ["C", "1a", 0.4515, 0.7963, 0.3253], ["C", "1a", 0.501, 0.6226, 0.3685], ["C", "1a", 0.6236, 0.5296, 0.2218], ["C", "1a", 0.6758, 0.3639, 0.2727], ["C", "1a", 0.8376, 0.6762, 0.8143], ["H", "1a", 0.0268, 0.8263, 0.5588], ["H", "1a", 0.0737, 0.3115, 0.8716], ["H", "1a", 0.1371, 0.421, 0.6931], ["H", "1a", 0.1438, 0.1302, 0.0323], ["H", "1a", 0.1709, 0.0099, 0.3777], ["H", "1a", 0.175, 0.2411, 0.413], ["H", "1a", 0.1665, 0.5345, 0.3752], ["H", "1a", 0.2594, 0.7456, 0.9509], ["H", "1a", 0.2914, 0.7363, 0.7261], ["H", "1a", 0.4059, 0.9522, 0.8825], ["H", "1a", 0.4411, 0.2144, 0.817], ["H", "1a", 0.4688, 0.0698, 0.6145], ["H", "1a", 0.483, 0.3105, 0.6301], ["H", "1a", 0.5149, 0.4841, 0.1006], ["H", "1a", 0.5728, 0.091, 0.2434], ["H", "1a", 0.617, 0.6711, 0.4865], ["H", "1a", 0.6684, 0.6999, 0.8205], ["H", "1a", 0.7857, 0.6335, 0.2079], ["H", "1a", 0.8184, 0.9289, 0.6524], ["H", "1a", 0.8413, 0.5796, 0.6904], ["H", "1a", 0.8586, 0.6065, 0.9187], ["H", "1a", 0.8398, 0.0365, 0.9901], ["H", "1a", 0.8644, 0.2572, 0.697], ["H", "1a", 0.9276, 0.0676, 0.4079], ["H", "1a", 0.991, 0.9293, 0.1081], ["O", "1a", 0.2456, 0.7907, 0.3068], ["O", "1a", 0.2967, 0.4906, 0.4], ["O", "1a", 0.5356, 0.1971, 0.1954], ["O", "1a", 0.6249, 0.9335, 0.3133], ["O", "1a", 0.8307, 0.3849, 0.3815], ["N", "1a", 0.1011, 0.1123, 0.4456]], "relaxed_in": "r²SCAN+rVV10", "starting_structure": "a measured one from the Crystallography Open Database"}, "values": {"band_gap_eV": 6.51, "gap_type": "indirect", "valence_top_at": "zone-boundary point k = (0.5, −0.5, 0.5)", "conduction_bottom_at": "zone-boundary point k = (0, 0, 0.5)", "least_direct_gap_eV": 6.69, "least_direct_gap_at": "near k = (0.38, −0.39, 0.33)", "band_gap_with_spin_orbit_eV": 6.51}, "ground_state": {"method": "r²SCAN+rVV10", "program": "dft", "energy_above_hull_meV_per_atom": 81, "band_gap_eV": 5.22, "magnetic_order": "none"}, "notes_on_the_results": {"notes": ["Spin–orbit coupling doesn't change the gap in r²SCAN on this structure, and so is taken not to change HSE06's."]}, "run_times": {"this_property": ["HSE06 single point with band energies (43 atoms, 18 k-points, bands at 7 k-points): 23 s on 16 vCPUs (AMD EPYC).", "r²SCAN single point, 2 runs (43 atoms): 9 s (36 k-points) and 14 s (112 k-points) on 16 vCPUs (AMD EPYC).", "r²SCAN single point with band energies, 3 runs (43 atoms, 36 k-points): from 9 s (bands at 15 k-points) to 28 s (bands at 117 k-points) on 16 vCPUs (AMD EPYC), summing to 47 s.", "r²SCAN+SOC single point with band energies (43 atoms, 36 k-points, with a search for the band edges over many further k-points): 43 s on 16 vCPUs (AMD EPYC).", "Together these used 36 vCPU-minutes.", "Of these, the runs added for a study of the band edges with spin–orbit coupling (methods run: r²SCAN, r²SCAN+SOC) used 30 vCPU-minutes.", "A calculation may also rest on runs that weren't added for it."]}}